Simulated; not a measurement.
{"formula": "CaCoGe2", "space_group": "Cmcm", "property": "Bader charges", "method": {"name": "r²SCAN, with Bader's analysis of the density", "program": "our DFT code", "known_error": "In our tests on over 100 crystals, our DFT code's and VASP's mean charges of an element differed by 0.01 e in the median, and by about 0.3 e at most, in perchlorates, where our DFT code's match a calculation with all the electrons."}, "notes": ["A Bader charge is not an oxidation state: in a salt it's usually smaller, and in an alloy it also counts how the atoms share the space.", "Our own script averages the atoms' charges, and gives any maximum of the density on a bond between two like atoms of a non-metal or metalloid to those atoms.", "Electrons between the atoms, as in an electride, count as an atom's unless the density has a maximum there.", "The remaining notes are on the crystal's structure and ground state.", "r²SCAN puts the magnetic metals Cr, Fe and Co too low in energy beside many of their compounds, so one that has been made can seem unstable, most of all where that element is among its competing phases."], "caution": "The crystal's structure or ground state is in some doubt; see the notes after the results.", "values": {"mean_charges_e": {"Ca": 1.35, "Co": -0.49, "Ge": -0.43}, "mean_basin_volumes_Å3": {"Ca": 13.5, "Co": 14.6, "Ge": 21.0}}, "structure": {"cell": {"a": 3.893, "b": 10.792, "c": 6.68}, "sites": [["Ca", "4c", 0, 0.0592, 0.25], ["Co", "4c", 0, 0.7867, 0.25], ["Ge", "8f", 0, 0.3381, 0.0524]], "relaxed_in": "r²SCAN", "starting_structure": "a guess, made by putting other elements into a known structure and scaling its cell"}, "ground_state": {"method": "r²SCAN", "program": "our DFT code", "energy_above_hull_meV_per_atom": 73, "magnetic_order": "none"}, "notes_on_the_results": {"notes": ["The remaining notes are on the crystal's structure and ground state.", "Another structure of this formula, one built by analogy with a form of CaNiGe₂, in space group Cmcm too but with its atoms arranged differently, lies 29 meV per atom below the crystal."]}, "run_times": {"this_property": ["Our DFT code, r²SCAN single point with Bader charges (8 atoms, 750 k-points): 42 s on 4 vCPUs (AMD EPYC)."]}}